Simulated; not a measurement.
{"material": "amorphous SiO₂/largely crystalline HfO₂ with an oxide layer of 50% Ba and 50% Nd", "family": "dipole layers between amorphous silica and largely crystalline hafnia", "design": {"dopant": "Ba", "codopant": "Nd", "share": 50}, "added_cations_1e14_per_cm2": {"Ba": 3.63, "Nd": 3.63}, "method": "Learned potentials made this structure. NEP89 quenched the two films, and PET-MAD relaxed them, and then, with every mass set to 25 u, melted the middle of the stack at 5000 K, held it at 3200 K for 4.5 ps, cooled it to 1400 K in 9 ps and then to 100 K, and relaxed it. r²SCAN in our DFT code at 500 eV (PAW, Γ point, dipole correction) then relaxed it for up to 12 steps, towards 0.12 eV/Å. Atoms tagged 0 stayed where the potentials put them, and those tagged 2 moved as one body. The undoped stacks' and crystalline oxides' values were calculated beforehand in our DFT code, with the same PAW files. A threshold shift is the vacuum step of a blank, which is the same stack with a layer of HfO₂, less this stack's. The learned potential is poor for open 4f shells, so it melted La in place of Nd, and only the DFT relaxation tells the two apart. There Nd is trivalent, with its 4f electrons held in the core, so their levels are left out of the gap.", "check_against_measurements": "This method missed its check: for six elements, differences between mean shifts were 0.32 V off, where 0.25 was allowed and predicting no change gives 0.44. That supports a large change's direction, and not its size. The other quantities are unchecked. No measured shift was compared for Ba. No measured shift was compared for Nd.", "limits": "There is no silicon channel, gate metal or fixed charge, and the layer was put at the interface by hand. The potentials have no explicit long-range electrostatics. PET-MAD's energies favour large dipoles more than r²SCAN's do, so it probably exaggerates differences between layers. The slab's free faces can set its gap. The melt's height is fixed by an assumed volume for each oxide, which the added thickness mostly repeats.", "note": "This is one small glass. Its step scatters from glass to glass by 0.6 to 1.2 V, depending on the layer, so only the mean of many is a prediction. A state's shares are as our DFT code divides it among the atoms, and another division would give other shares.", "caution": "Some of these results are doubtful; see the notes after them.", "zero_of_the_shifts": "The blank only adds HfO₂ to HfO₂, which should shift nothing, yet its vacuum step lies 0.26 ± 0.05 V from that of the stack with no layer, for an unknown cause. So the zero of these shifts is unsure by about that much, and those from the blank were mostly more negative than the measured ones.", "threshold_shift_of_all_cells_V": {"mean": -1.04, "standard_error": 0.076, "cells": 128, "mean_from_the_stack_with_no_layer": -0.775}, "r2SCAN": {"vacuum_step_hafnia_less_silica_eV": -0.689, "slab_gap_eV": 4.109, "highest_filled_state_shares": {"Si": 0.0, "O": 0.94, "Hf": 0.04, "Nd": 0.0, "Ba": 0.01}, "lowest_empty_state_shares": {"Si": 0.0, "O": 0.43, "Hf": 0.56, "Nd": 0.01, "Ba": 0.0}, "threshold_shift_V": -1.393, "largest_force_left_eV_per_angstrom": 0.101, "dopants": {"Ba": {"effective_coordination_number": 6.75, "oxygen_bond_angstrom": 2.781, "share_of_its_oxygens_on_Si": 0.58, "share_of_its_oxygens_on_Hf": 0.46}, "Nd": {"effective_coordination_number": 4.74, "oxygen_bond_angstrom": 2.34, "share_of_its_oxygens_on_Si": 0.47, "share_of_its_oxygens_on_Hf": 0.53}}, "Si_O_Si_bridges": 42, "oxygens_on_one_Si": 13, "O_O_bonds": 0}, "structure_from_the_learned_potentials": {"cell_angstrom": [10.5, 10.5, 30.0], "elements": "Si Si Si O O Si O Si O O O O O Si O Si O Si O O O Si O O Si O O O O O Si Si Si O Si Si O Si O O O O Si O Si O O O O O Si Si O O O Si Si O O O Si O O Si O O O O O O O O Hf O O O Hf O O O O O O O O O O O Hf Hf O O O O Hf O Hf Hf Hf Hf Hf O O O O Hf O Hf O Hf Hf O O O O Hf O O Hf O Hf Hf Hf O O Hf Hf O Hf Hf O O O O Hf O O O O O O O O O Nd O Ba O O O O O O Ba O Nd Nd Ba O Nd Ba O", "tags": "100000100111101010100010000011111100110000011010001111111110111101101000122212212212222111111221112121211212122211211122211221112212212111221221111111111111111111", "positions_angstrom": [[4.658, 6.563, 12.224], [4.351, 6.326, 9.056], [2.448, 8.462, 8.207], [2.838, 4.144, 6.367], [7.627, 9.33, 5.509], [5.653, 1.527, 7.956], [4.792, 1.094, 9.234], [7.677, 0.293, 6.204], [6.146, 0.677, 6.637], [10.356, 10.331, 11.911], [0.466, 5.571, 13.111], [4.075, 6.444, 10.675], [2.785, 10.485, 13.781], [7.079, 5.138, 6.309], [7.795, 9.827, 11.698], [1.261, 4.443, 6.617], [1.062, 2.352, 10.285], [0.442, 7.311, 6.558], [3.235, 10.235, 11.132], [1.574, 8.473, 6.824], [0.241, 3.421, 5.816], [9.214, 2.897, 6.132], [8.358, 5.001, 12.161], [8.537, 1.519, 5.473], [8.112, 7.9, 6.139], [5.745, 7.101, 8.898], [7.882, 7.853, 7.76], [10.353, 6.924, 8.009], [2.242, 4.277, 10.867], [8.112, 7.675, 16.627], [0.007, 7.687, 9.457], [9.202, 10.032, 10.876], [7.75, 6.503, 11.799], [0.325, 6.7, 10.688], [7.291, 6.694, 8.749], [4.309, 4.074, 7.046], [5.269, 0.177, 12.802], [6.384, 0.149, 11.557], [3.362, 9.729, 8.555], [4.557, 2.524, 7.358], [8.149, 4.062, 5.748], [8.451, 0.153, 7.621], [8.473, 1.536, 8.49], [9.422, 8.824, 9.815], [4.226, 10.23, 9.838], [7.405, 5.312, 7.901], [1.427, 8.478, 9.449], [3.285, 7.091, 8.121], [7.002, 2.208, 8.56], [9.685, 7.836, 5.705], [3.658, 0.502, 12.568], [10.007, 5.759, 11.833], [7.952, 6.539, 10.171], [3.345, 2.055, 12.092], [0.956, 2.249, 16.516], [0.436, 1.843, 17.994], [1.984, 2.808, 11.651], [10.144, 4.448, 10.638], [9.03, 0.954, 9.911], [4.376, 4.826, 8.48], [4.66, 4.783, 14.606], [6.28, 6.901, 12.209], [3.158, 4.368, 15.153], [0.988, 3.967, 9.814], [0.984, 4.418, 8.237], [6.783, 1.674, 11.338], [0.985, 2.8, 12.942], [9.368, 2.627, 7.73], [9.338, 2.247, 18.298], [7.318, 6.586, 5.575], [1.026, 5.926, 5.979], [5.529, 4.662, 6.12], [3.994, 10.474, 19.636], [3.804, 6.436, 22.704], [6.291, 1.19, 24.464], [3.804, 9.936, 22.706], [9.235, 2.876, 20.286], [6.334, 6.437, 22.507], [1.086, 6.432, 22.528], [8.554, 4.017, 15.827], [6.29, 4.688, 24.461], [3.492, 1.183, 24.524], [3.388, 10.432, 17.668], [8.731, 8.184, 24.527], [1.046, 4.683, 24.484], [6.291, 8.193, 24.457], [9.061, 2.93, 22.712], [6.535, 2.907, 18.19], [6.931, 9.872, 20.447], [2.073, 8.876, 17.587], [5.178, 1.115, 20.928], [10.18, 4.614, 20.932], [0.532, 7.722, 18.424], [6.333, 9.944, 22.503], [2.343, 6.434, 24.107], [3.504, 7.564, 17.4], [0.365, 6.439, 20.053], [7.53, 6.252, 20.537], [10.178, 1.181, 23.007], [7.369, 2.644, 15.079], [7.584, 9.935, 24.092], [9.026, 6.182, 19.203], [1.088, 9.935, 22.526], [8.44, 9.797, 18.955], [2.116, 5.3, 19.932], [2.343, 2.932, 24.107], [1.041, 2.846, 19.162], [10.176, 4.681, 23.01], [7.711, 8.146, 20.925], [7.584, 6.434, 24.094], [2.343, 9.934, 24.108], [9.06, 9.932, 22.71], [6.216, 6.254, 19.096], [2.504, 8.981, 19.708], [6.336, 2.933, 22.504], [2.589, 3.226, 20.426], [7.603, 4.134, 20.493], [7.614, 1.504, 20.213], [7.584, 2.931, 24.093], [3.491, 8.184, 24.523], [4.922, 4.686, 22.988], [5.94, 2.908, 20.114], [9.43, 8.888, 17.389], [1.088, 2.928, 22.525], [3.806, 2.935, 22.708], [0.901, 10.106, 20.43], [7.586, 1.001, 17.925], [3.954, 2.608, 19.186], [4.921, 8.188, 22.986], [4.923, 1.186, 22.987], [4.518, 5.151, 13.01], [1.047, 8.185, 24.484], [8.73, 4.681, 24.525], [5.017, 8.788, 20.567], [10.177, 8.184, 23.009], [5.935, 10.469, 18.704], [10.172, 1.177, 20.943], [2.438, 0.995, 20.602], [1.047, 1.185, 24.484], [8.733, 1.18, 24.526], [4.665, 4.459, 20.863], [9.061, 6.433, 22.715], [3.49, 4.685, 24.522], [8.631, 1.948, 13.791], [0.872, 4.115, 14.82], [9.092, 7.217, 12.337], [1.608, 8.308, 12.457], [5.471, 5.872, 15.51], [6.576, 1.204, 16.143], [8.91, 0.126, 16.56], [0.681, 8.988, 16.152], [3.965, 7.704, 13.085], [0.663, 0.245, 18.425], [0.152, 0.411, 14.537], [5.627, 9.651, 10.44], [7.466, 5.588, 17.137], [8.822, 2.62, 11.704], [5.137, 8.443, 15.397], [0.056, 8.241, 20.939], [4.018, 6.732, 19.574], [4.1, 2.186, 16.649], [5.597, 3.426, 14.65]]}, "structure_after_r2SCAN": {"cell_angstrom": [10.5, 10.5, 30.0], "elements": "Si Si Si O O Si O Si O O O O O Si O Si O Si O O O Si O O Si O O O O O Si Si Si O Si Si O Si O O O O Si O Si O O O O O Si Si O O O Si Si O O O Si O O Si O O O O O O O O Hf O O O Hf O O O O O O O O O O O Hf Hf O O O O Hf O Hf Hf Hf Hf Hf O O O O Hf O Hf O Hf Hf O O O O Hf O O Hf O Hf Hf Hf O O Hf Hf O Hf Hf O O O O Hf O O O O O O O O O Nd O Ba O O O O O O Ba O Nd Nd Ba O Nd Ba O", "tags": "100000100111101010100010000011111100110000011010001111111110111101101000122212212212222111111221112121211212122211211122211221112212212111221221111111111111111111", "positions_angstrom": [[4.579, 6.574, 12.184], [4.351, 6.326, 9.056], [2.448, 8.462, 8.207], [2.838, 4.144, 6.367], [7.627, 9.33, 5.509], [5.653, 1.527, 7.956], [4.776, 1.106, 9.228], [7.677, 0.293, 6.204], [6.146, 0.677, 6.637], [10.413, 10.264, 11.818], [0.437, 5.573, 13.063], [4.019, 6.479, 10.64], [2.837, 10.545, 13.817], [7.079, 5.138, 6.309], [7.812, 9.872, 11.68], [1.261, 4.443, 6.617], [1.009, 2.353, 10.253], [0.442, 7.311, 6.558], [3.236, 10.222, 11.125], [1.574, 8.473, 6.824], [0.241, 3.421, 5.816], [9.214, 2.897, 6.132], [8.337, 4.945, 12.13], [8.537, 1.519, 5.473], [8.112, 7.9, 6.139], [5.745, 7.101, 8.898], [7.882, 7.853, 7.76], [10.353, 6.924, 8.009], [2.211, 4.267, 10.852], [7.754, 7.568, 16.125], [0.009, 7.704, 9.455], [9.209, 10.025, 10.833], [7.695, 6.436, 11.796], [0.305, 6.738, 10.702], [7.291, 6.694, 8.749], [4.309, 4.074, 7.046], [5.274, 0.229, 12.741], [6.399, 0.194, 11.509], [3.362, 9.729, 8.555], [4.557, 2.524, 7.358], [8.149, 4.062, 5.748], [8.451, 0.153, 7.621], [8.473, 1.536, 8.49], [9.384, 8.816, 9.77], [4.222, 10.233, 9.833], [7.405, 5.312, 7.901], [1.42, 8.494, 9.438], [3.285, 7.091, 8.121], [7.002, 2.208, 8.56], [9.685, 7.836, 5.705], [3.653, 0.503, 12.537], [9.972, 5.765, 11.798], [7.926, 6.505, 10.174], [3.298, 2.052, 12.065], [0.74, 2.154, 16.187], [0.139, 1.662, 17.601], [1.939, 2.798, 11.623], [10.112, 4.479, 10.581], [9.048, 0.966, 9.902], [4.376, 4.826, 8.48], [4.473, 4.732, 14.458], [6.218, 6.788, 12.206], [2.998, 4.264, 15.014], [0.967, 3.967, 9.801], [0.984, 4.418, 8.237], [6.795, 1.711, 11.26], [0.89, 2.781, 12.868], [9.368, 2.627, 7.73], [9.025, 2.0, 17.827], [7.318, 6.586, 5.575], [1.026, 5.926, 5.979], [5.529, 4.662, 6.12], [3.681, 10.183, 19.162], [3.452, 6.223, 22.187], [5.939, 0.977, 23.946], [3.452, 9.723, 22.189], [8.909, 2.657, 19.809], [5.982, 6.224, 21.989], [0.734, 6.219, 22.01], [8.344, 3.939, 15.639], [5.938, 4.474, 23.944], [3.14, 0.969, 24.007], [3.137, 10.098, 17.189], [8.379, 7.971, 24.01], [0.694, 4.47, 23.966], [5.939, 7.98, 23.939], [8.709, 2.716, 22.195], [6.231, 2.628, 17.662], [6.635, 9.61, 19.974], [1.818, 8.555, 17.106], [4.835, 0.9, 20.398], [9.79, 4.442, 20.425], [0.225, 7.452, 17.899], [5.981, 9.73, 21.985], [1.991, 6.22, 23.59], [3.194, 7.214, 17.011], [0.045, 6.221, 19.558], [7.233, 6.018, 20.083], [9.826, 0.968, 22.49], [7.189, 2.557, 14.869], [7.232, 9.721, 23.574], [8.685, 6.01, 18.695], [0.736, 9.721, 22.009], [8.171, 9.524, 18.49], [1.788, 5.089, 19.435], [1.991, 2.719, 23.589], [0.645, 2.65, 18.812], [9.824, 4.468, 22.492], [7.412, 7.914, 20.49], [7.232, 6.221, 23.576], [1.991, 9.72, 23.59], [8.708, 9.719, 22.193], [5.886, 6.048, 18.686], [2.175, 8.71, 19.226], [5.984, 2.719, 21.987], [2.32, 3.016, 19.939], [7.256, 3.899, 19.957], [7.28, 1.266, 19.706], [7.232, 2.717, 23.576], [3.139, 7.97, 24.006], [4.57, 4.473, 22.47], [5.609, 2.678, 19.565], [9.162, 8.649, 16.904], [0.736, 2.714, 22.008], [3.454, 2.722, 22.191], [0.579, 9.888, 19.922], [7.31, 0.721, 17.481], [3.607, 2.411, 18.63], [4.569, 7.974, 22.468], [4.571, 0.973, 22.47], [4.294, 5.147, 12.886], [0.695, 7.972, 23.967], [8.378, 4.467, 24.008], [4.687, 8.516, 20.117], [9.825, 7.971, 22.492], [5.648, 10.146, 18.21], [9.822, 0.93, 20.436], [2.136, 0.75, 20.086], [0.695, 0.972, 23.967], [8.381, 0.967, 24.008], [4.297, 4.23, 20.343], [8.709, 6.22, 22.198], [3.138, 4.472, 24.005], [8.562, 1.989, 13.635], [0.75, 4.102, 14.746], [9.018, 7.178, 12.333], [1.522, 8.224, 12.669], [5.27, 5.842, 15.324], [6.359, 0.937, 15.674], [8.676, -0.102, 16.122], [0.451, 8.687, 15.618], [3.952, 7.76, 13.028], [0.385, 0.052, 17.924], [0.007, 0.391, 14.326], [5.647, 9.674, 10.404], [7.144, 5.504, 16.76], [8.835, 2.659, 11.598], [5.199, 8.533, 15.29], [-0.272, 8.024, 20.422], [3.701, 6.48, 19.15], [3.818, 1.823, 16.068], [5.444, 3.399, 14.453]]}, "notes_on_the_results": {"known_limit": "Where our DFT code holds a lanthanide's 4f shell in the core, it uses pslibrary's PAW files with an added f projector. That projector was set by agreement with VASP, so a repeat in VASP isn't wholly independent. "}, "run_times": ["melt and quench of 2 cells with the learned potential PET-MAD, 64 runs (162 atoms): 2,136 to 4,537 s each on 4 vCPUs (AMD EPYC, Intel Xeon).", "r²SCAN relaxation in our DFT code, 128 runs (162 atoms): 134 to 1,223 s each on 16 vCPUs (AMD EPYC, Intel Xeon).", "HSE06 single point in our DFT code, 4 runs (162 atoms): 414 to 756 s each on 16 vCPUs (AMD EPYC, Intel Xeon)."]}